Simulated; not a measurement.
{"formula": "TaFeNiIr", "space_group": "Pmmm", "property": "electric field gradients and quadrupole couplings", "method": {"name": "r²SCAN", "program": "our DFT code", "known_error": "These runs use our DFT code's usual PAW data, as the ground state did."}, "notes": ["The gradients are for atoms at rest. Vzz is the tensor's principal value of largest size. A coupling is the size of eQVzz/h, for the isotope's tabulated quadrupole moment Q (Stone, IAEA, INDC(NDS)-0833, 2021).", "Spin–orbit coupling is left out, which can move the gradients at and beside Ta and Ir. In our tests it moved some heavy elements' by next to nothing, and Bi's in Bi₂Se₃ by over half.", "The gradients are those of the magnetic state, whose order, uneven filling of the orbitals or slight distortion can give a site a gradient or an asymmetry that the structure's symmetry forbids. Where it makes a site's atoms differ, the largest is given. An NQR line leaves out the hyperfine field of that order, which would split it.", "The remaining notes are on the crystal's structure and ground state.", "r²SCAN puts the magnetic metals Cr, Fe and Co too low in energy beside many of their compounds, so one that has been made can seem unstable, most of all where that element is among its competing phases.", "r²SCAN can give a metal moments that are too large, or that the real one lacks, and can choose the wrong order."], "caution": "Some of these results are doubtful; see the notes after them.", "structure": {"cell": {"a": 3.74, "b": 3.779, "c": 3.773}, "sites": [["Ta", "1a", 0, 0, 0], ["Fe", "1f", 0.5, 0.5, 0], ["Ni", "1d", 0.5, 0, 0.5], ["Ir", "1g", 0, 0.5, 0.5]], "relaxed_in": "r²SCAN", "starting_structure": "a calculated one from the Alexandria database"}, "values": {"sites": {"Ta": {"Vzz_1e21_V_per_m2": 6.14, "asymmetry": 0.61, "isotope": "181Ta", "quadrupole_coupling_size_MHz": 470, "highest_NQR_line_MHz": 96.8}, "Fe": {"Vzz_1e21_V_per_m2": -3.83, "asymmetry": 0.98}, "Ni": {"Vzz_1e21_V_per_m2": -0.82, "asymmetry": 0.42, "isotope": "61Ni", "quadrupole_coupling_size_MHz": 3.23, "highest_NQR_line_MHz": 1.66}, "Ir": {"Vzz_1e21_V_per_m2": 6.0, "asymmetry": 0.56, "Vzz_axis": "along b", "isotope": "191Ir", "quadrupole_coupling_size_MHz": 118, "highest_NQR_line_MHz": 62.2}}}, "ground_state": {"method": "r²SCAN", "program": "our DFT code", "energy_above_hull_meV_per_atom": 40, "magnetic_order": "ferromagnetic"}, "notes_on_the_results": {"notes": ["By Löwdin's projections in our DFT code, Ir's d orbitals hold 8.03 electrons, and dxy + dx²−y² − (dxz + dyz)/2 − dz² is +0.03, with z along the axis of Vzz. These counts move charge from anions to cations, so they compare only between sites with like neighbours, and to about 0.03 electron. A positive imbalance makes Vzz more positive, but uneven p orbitals, which aren't counted, often outweigh it.", "The gradient at Ir is less sure than the known error says.", "The gradient at Ni is less sure than the known error says. In our repeats of gradients over 0.3 × 10²¹ V/m² that passed our other checks, our DFT code's and VASP's sizes differed by over a quarter at 17 of 48 sites of Ni, against 4% of the sites of most other elements.", "At Ta, Fe and Ni, a coarser mesh of k-points may change the gradient by up to a quarter, or by 0.04 × 10²¹ V/m² where it is small.", "Where the asymmetry is near 1, Vzz's sign and axis say little."]}, "run_times": {"this_property": ["Our DFT code, r²SCAN single point with electric field gradients (4 atoms, 18,522 k-points, spin-polarised): 76 s on 16 vCPUs (Intel Xeon).", "Our DFT code, r²SCAN single point with electric field gradients on a coarser k-mesh as a check (4 atoms, 7,200 k-points, spin-polarised): 4.0 min on 16 vCPUs (Intel Xeon).", "Our DFT code, r²SCAN single point (4 atoms, 4,056 k-points, spin-polarised): 42 s on 16 vCPUs (AMD EPYC).", "Together these used 95 vCPU-minutes."]}}